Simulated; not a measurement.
{"material": "amorphous SiO₂/largely crystalline HfO₂ with an oxide layer of 50% Ce and 50% Ga", "family": "dipole layers between amorphous silica and largely crystalline hafnia", "design": {"dopant": "Ce", "codopant": "Ga", "share": 50}, "added_cations_1e14_per_cm2": {"Ce": 3.63, "Ga": 3.63}, "method": "Learned potentials made this structure. NEP89 quenched the two films, and PET-MAD relaxed them, and then, with every mass set to 25 u, melted the middle of the stack at 5000 K, held it at 3200 K for 4.5 ps, cooled it to 1400 K in 9 ps and then to 100 K, and relaxed it. r²SCAN at 500 eV (PAW, Γ point, dipole correction) then relaxed it for up to 12 steps, towards 0.12 eV/Å. Atoms tagged 0 stayed where the potentials put them, and those tagged 2 moved as one body. The undoped stacks' and crystalline oxides' values were calculated beforehand in the DFT code, with the same PAW files. A threshold shift is the vacuum step of a blank, which is the same stack with a layer of HfO₂, less this stack's.", "check_against_measurements": "This method missed its check: for six elements, differences between mean shifts were 0.32 V off, where 0.25 was allowed and predicting no change gives 0.44. That supports a large change's direction, and not its size. The other quantities are unchecked. No measured shift was compared for Ce. No measured shift was compared for Ga.", "limits": "There is no silicon channel, gate metal or fixed charge, and the layer was put at the interface by hand. The potentials have no explicit long-range electrostatics. PET-MAD's energies favour large dipoles more than r²SCAN's do, so it probably exaggerates differences between layers. The slab's free faces can set its gap. The melt's height is fixed by an assumed volume for each oxide, which the added thickness mostly repeats.", "note": "This is one small glass. Its step scatters from glass to glass by 0.6 to 1.2 V, depending on the layer, so only the mean of many is a prediction. A state's shares are as the DFT code divides it among the atoms, and another division would give other shares.", "zero_of_the_shifts": "The blank only adds HfO₂ to HfO₂, which should shift nothing, yet its vacuum step lies 0.26 ± 0.05 V from that of the stack with no layer, for an unknown cause. So the zero of these shifts is unsure by about that much, and those from the blank were mostly more negative than the measured ones. This layer's mean shift is negative from the blank and positive from the stack with no layer, so the calculation doesn't show which way it moves a threshold.", "threshold_shift_of_all_cells_V": {"mean": -0.253, "standard_error": 0.059, "cells": 126, "mean_from_the_stack_with_no_layer": 0.024}, "r2SCAN": {"vacuum_step_hafnia_less_silica_eV": -1.385, "slab_gap_eV": 1.274, "highest_filled_state_shares": {"O": 0.92, "Si": 0.0, "Hf": 0.04, "Ce": 0.03, "Ga": 0.01}, "lowest_empty_state_shares": {"O": 0.04, "Si": 0.0, "Hf": 0.0, "Ce": 0.96, "Ga": 0.0}, "threshold_shift_V": -0.392, "largest_force_left_eV_per_angstrom": 0.09, "dopants": {"Ce": {"effective_coordination_number": 4.52, "oxygen_bond_angstrom": 2.186, "share_of_its_oxygens_on_Si": 0.26, "share_of_its_oxygens_on_Hf": 0.63}, "Ga": {"effective_coordination_number": 3.93, "oxygen_bond_angstrom": 1.85, "share_of_its_oxygens_on_Si": 0.53, "share_of_its_oxygens_on_Hf": 0.33}}, "Si_O_Si_bridges": 38, "oxygens_on_one_Si": 20, "O_O_bonds": 0}, "structure_from_the_learned_potentials": {"cell_angstrom": [10.5, 10.5, 30.0], "elements": "O O Si O Si Si Si O O O O Si O O O O O O O Si O Si O Si O Si Si O O Si O Si O O O O O Si O O Si O Si Si O O Si O O O O Si Si O O O Si O Si O O O O O O O O Si O Si Si O O O O O Hf O O Hf Hf Hf O O Hf O O O O O Hf O O Hf Hf Hf Hf O O O O O Hf O Hf O O O Hf O O O O O O O Hf Hf Hf Hf Hf O Hf Hf O O O O O O Hf O O Hf O O O Hf O O Hf O O O Ce O Ce Ga O O Ga O Ce Ga Ce O O O O O Ga O O O O O", "tags": "1010111001001001011010101001001001000011101110100000010011100111011000101121211111112112222112121211112112212112222211111121211111112111122111111111111111111111111111", "positions_angstrom": [[4.386, 9.96, 11.694], [4.858, 1.587, 7.905], [4.935, 6.798, 9.747], [4.294, 5.002, 6.983], [9.798, 7.236, 11.939], [5.235, 0.12, 15.448], [3.135, 5.226, 11.838], [9.667, 4.363, 6.388], [8.791, 8.791, 8.531], [6.414, 0.635, 14.464], [9.619, 6.216, 8.051], [8.195, 3.984, 7.008], [4.071, 5.804, 10.648], [8.882, 0.385, 5.436], [7.023, 5.058, 6.652], [10.012, 5.605, 12.159], [2.601, 3.229, 6.172], [3.592, 1.472, 10.335], [9.314, 2.5, 15.468], [2.325, 1.642, 6.272], [2.687, 6.548, 12.674], [7.65, 1.052, 6.282], [8.654, 1.204, 13.392], [9.894, 7.629, 8.787], [2.842, 1.017, 12.908], [5.708, 5.776, 7.24], [1.197, 8.036, 6.512], [7.004, 10.206, 11.291], [0.794, 8.129, 8.109], [0.125, 5.529, 6.957], [5.752, 7.996, 10.438], [8.999, 10.402, 8.537], [2.305, 1.253, 7.876], [7.716, 3.54, 13.654], [0.942, 1.291, 5.53], [7.701, 0.554, 7.834], [5.988, 5.991, 8.828], [3.509, 1.893, 8.782], [6.298, 10.327, 16.699], [1.464, 3.79, 17.902], [7.016, 7.334, 13.415], [0.524, 9.231, 5.659], [5.835, 9.169, 11.535], [4.068, 1.107, 11.85], [10.399, 2.41, 19.655], [8.339, 3.732, 8.605], [9.07, 2.711, 13.843], [3.242, 3.494, 8.792], [4.696, 9.592, 7.348], [5.389, 7.23, 6.578], [7.774, 2.646, 6.229], [4.857, 0.524, 6.647], [4.173, 8.086, 7.256], [8.266, 7.518, 12.365], [3.883, 7.493, 8.75], [3.593, 0.827, 5.664], [8.729, 2.667, 9.862], [5.384, 1.922, 12.383], [7.544, 4.182, 17.221], [1.544, 5.079, 7.617], [6.196, 0.616, 5.749], [10.362, 7.242, 15.752], [7.569, 2.644, 10.957], [10.061, 7.517, 10.377], [0.556, 6.672, 5.891], [10.063, 3.422, 10.459], [0.403, 7.895, 12.914], [10.387, 0.167, 6.016], [2.803, 8.039, 6.395], [2.924, 4.26, 7.387], [0.182, 4.174, 11.716], [10.269, 0.291, 7.627], [5.284, 2.767, 21.066], [8.734, 0.962, 21.704], [6.305, 4.513, 22.74], [7.724, 9.672, 20.019], [2.03, 6.259, 23.717], [5.254, 6.145, 21.211], [3.954, 2.766, 18.327], [5.124, 6.132, 19.017], [5.769, 4.034, 13.532], [5.905, 2.587, 18.963], [2.097, 4.713, 15.094], [8.739, 8.023, 21.723], [9.715, 1.01, 23.495], [5.039, 4.054, 15.322], [10.44, 9.561, 19.578], [6.303, 1.012, 22.747], [8.501, 2.76, 23.841], [3.36, 8.011, 23.678], [7.193, 6.265, 22.122], [2.553, 7.433, 15.086], [3.964, 9.556, 18.042], [2.03, 9.756, 23.72], [4.181, 8.095, 21.733], [7.194, 2.762, 22.122], [9.501, 4.307, 19.867], [8.499, 6.255, 23.837], [6.387, 4.678, 18.353], [1.377, 1.121, 18.19], [7.462, 7.84, 14.857], [10.169, 6.306, 19.317], [9.717, 4.511, 23.482], [4.033, 1.237, 15.586], [3.568, 8.046, 16.732], [3.356, 1.009, 23.668], [0.279, 2.753, 22.778], [5.297, 7.966, 19.73], [7.194, 9.763, 22.125], [8.729, 4.5, 21.741], [2.835, 6.234, 21.871], [8.499, 9.757, 23.848], [0.278, 6.258, 22.781], [0.277, 9.756, 22.79], [6.303, 8.012, 22.749], [0.99, 4.506, 24.554], [4.271, 4.49, 21.888], [4.189, 0.95, 21.824], [6.071, 9.374, 18.555], [8.04, 0.795, 15.799], [2.185, 2.772, 19.605], [7.67, 6.297, 20.125], [9.715, 8.011, 23.49], [0.105, 2.406, 17.222], [3.358, 4.512, 23.666], [2.883, 9.762, 21.955], [3.008, 0.946, 20.098], [1.644, 8.814, 17.308], [8.981, 1.092, 17.75], [5.554, 7.389, 17.218], [2.126, 9.896, 19.013], [5.256, 9.806, 21.364], [0.99, 1.011, 24.564], [9.265, 0.687, 19.682], [5.839, 8.378, 12.944], [1.573, 9.852, 14.664], [6.93, 2.669, 17.04], [2.029, 2.758, 23.715], [0.989, 8.005, 24.562], [7.884, 8.186, 17.932], [8.903, 7.851, 19.648], [3.642, 4.702, 19.893], [7.731, 2.826, 20.079], [2.823, 2.826, 21.797], [0.792, 6.056, 14.438], [5.891, 0.729, 19.177], [1.848, 6.194, 19.714], [2.371, 0.997, 14.698], [7.66, 5.378, 16.179], [0.971, 4.394, 20.471], [7.201, 1.292, 12.169], [9.396, 9.983, 15.719], [3.316, 3.545, 16.374], [7.298, 7.15, 16.48], [2.854, 8.611, 13.333], [9.181, 1.056, 9.714], [10.401, 3.352, 13.129], [2.629, 8.143, 20.077], [4.003, 4.167, 12.632], [1.476, 2.186, 15.711], [0.388, 9.003, 15.908], [1.741, 4.462, 11.43], [6.325, 5.889, 13.286], [4.398, 9.239, 15.159], [3.381, 6.334, 17.909], [9.059, 3.986, 17.874]]}, "structure_after_r2SCAN": {"cell_angstrom": [10.5, 10.5, 30.0], "elements": "O O Si O Si Si Si O O O O Si O O O O O O O Si O Si O Si O Si Si O O Si O Si O O O O O Si O O Si O Si Si O O Si O O O O Si Si O O O Si O Si O O O O O O O O Si O Si Si O O O O O Hf O O Hf Hf Hf O O Hf O O O O O Hf O O Hf Hf Hf Hf O O O O O Hf O Hf O O O Hf O O O O O O O Hf Hf Hf Hf Hf O Hf Hf O O O O O O Hf O O Hf O O O Hf O O Hf O O O Ce O Ce Ga O O Ga O Ce Ga Ce O O O O O Ga O O O O O", "tags": "1010111001001001011010101001001001000011101110100000010011100111011000101121211111112112222112121211112112212112222211111121211111112111122111111111111111111111111111", "positions_angstrom": [[4.416, 9.904, 11.751], [4.858, 1.587, 7.905], [4.911, 6.759, 9.742], [4.294, 5.002, 6.983], [9.858, 7.17, 11.928], [5.33, -0.089, 15.408], [3.165, 5.105, 11.794], [9.667, 4.363, 6.388], [8.791, 8.791, 8.531], [6.503, 0.426, 14.418], [9.619, 6.216, 8.051], [8.195, 3.984, 7.008], [4.027, 5.729, 10.579], [8.882, 0.385, 5.436], [7.023, 5.058, 6.652], [10.068, 5.538, 12.122], [2.601, 3.229, 6.172], [3.643, 1.433, 10.327], [9.407, 2.328, 15.442], [2.325, 1.642, 6.272], [2.722, 6.412, 12.659], [7.65, 1.052, 6.282], [8.72, 1.105, 13.318], [9.894, 7.629, 8.787], [2.869, 1.021, 12.884], [5.708, 5.776, 7.24], [1.197, 8.036, 6.512], [7.024, 10.129, 11.257], [0.794, 8.129, 8.109], [0.125, 5.529, 6.957], [5.705, 7.927, 10.49], [8.999, 10.402, 8.537], [2.305, 1.253, 7.876], [7.774, 3.426, 13.687], [0.942, 1.291, 5.53], [7.701, 0.554, 7.834], [5.988, 5.991, 8.828], [3.509, 1.893, 8.782], [6.385, 10.101, 16.656], [1.584, 3.559, 17.885], [7.079, 7.224, 13.386], [0.524, 9.231, 5.659], [5.86, 9.106, 11.565], [4.104, 1.06, 11.846], [10.542, 2.118, 19.611], [8.339, 3.732, 8.605], [9.127, 2.588, 13.836], [3.242, 3.494, 8.792], [4.696, 9.592, 7.348], [5.389, 7.23, 6.578], [7.774, 2.646, 6.229], [4.857, 0.524, 6.647], [4.173, 8.086, 7.256], [8.32, 7.428, 12.334], [3.883, 7.493, 8.75], [3.593, 0.827, 5.664], [8.717, 2.65, 9.85], [5.438, 1.839, 12.397], [7.68, 3.943, 17.187], [1.544, 5.079, 7.617], [6.196, 0.616, 5.749], [10.434, 7.073, 15.766], [7.56, 2.617, 10.951], [10.106, 7.508, 10.375], [0.556, 6.672, 5.891], [10.066, 3.375, 10.444], [0.468, 7.791, 12.924], [10.387, 0.167, 6.016], [2.803, 8.039, 6.395], [2.924, 4.26, 7.387], [0.207, 4.091, 11.702], [10.269, 0.291, 7.627], [5.43, 2.531, 21.027], [8.863, 0.715, 21.679], [6.444, 4.275, 22.711], [7.833, 9.411, 20.005], [2.169, 6.021, 23.688], [5.387, 5.931, 21.217], [4.077, 2.524, 18.315], [5.297, 5.908, 19.021], [5.834, 3.922, 13.489], [6.017, 2.355, 18.943], [2.162, 4.611, 15.15], [8.889, 7.762, 21.687], [9.854, 0.773, 23.465], [5.106, 3.908, 15.277], [10.533, 9.339, 19.52], [6.442, 0.775, 22.718], [8.64, 2.522, 23.812], [3.499, 7.773, 23.649], [7.332, 6.027, 22.092], [2.608, 7.268, 15.045], [4.073, 9.309, 18.009], [2.17, 9.519, 23.691], [4.336, 7.868, 21.72], [7.333, 2.524, 22.093], [9.669, 4.014, 19.847], [8.638, 6.017, 23.808], [6.528, 4.425, 18.321], [1.545, 0.895, 18.114], [7.563, 7.653, 14.839], [10.274, 6.033, 19.364], [9.856, 4.273, 23.452], [4.142, 1.046, 15.556], [3.672, 7.81, 16.709], [3.495, 0.771, 23.638], [0.418, 2.515, 22.749], [5.361, 7.756, 19.698], [7.333, 9.525, 22.096], [8.868, 4.295, 21.691], [2.974, 5.989, 21.841], [8.638, 9.519, 23.818], [0.417, 6.02, 22.752], [0.416, 9.519, 22.761], [6.442, 7.775, 22.719], [1.13, 4.268, 24.525], [4.41, 4.26, 21.866], [4.326, 0.712, 21.805], [6.192, 9.129, 18.514], [8.123, 0.615, 15.758], [2.323, 2.494, 19.565], [7.676, 6.141, 20.062], [9.855, 7.773, 23.461], [0.222, 2.16, 17.194], [3.497, 4.275, 23.637], [3.033, 9.523, 21.939], [3.131, 0.679, 20.078], [1.755, 8.588, 17.256], [9.096, 0.86, 17.706], [5.684, 7.165, 17.192], [2.241, 9.665, 18.972], [5.4, 9.576, 21.34], [1.129, 0.773, 24.534], [9.329, 0.441, 19.636], [5.915, 8.301, 12.964], [1.674, 9.703, 14.638], [7.056, 2.436, 16.984], [2.168, 2.52, 23.686], [1.128, 7.767, 24.533], [8.013, 7.973, 17.892], [9.024, 7.6, 19.612], [3.83, 4.504, 19.851], [7.882, 2.564, 20.057], [2.977, 2.582, 21.768], [0.808, 5.865, 14.426], [6.063, 0.499, 19.126], [1.99, 5.943, 19.695], [2.482, 0.852, 14.667], [7.806, 5.156, 16.161], [1.137, 4.113, 20.442], [7.251, 1.213, 12.127], [9.523, 9.838, 15.646], [3.395, 3.382, 16.378], [7.421, 6.926, 16.449], [2.896, 8.445, 13.333], [9.176, 1.039, 9.721], [10.434, 3.293, 13.128], [2.686, 7.916, 20.053], [4.074, 4.075, 12.574], [1.577, 2.037, 15.668], [0.485, 8.83, 15.878], [1.772, 4.337, 11.422], [6.372, 5.787, 13.232], [4.466, 9.041, 15.125], [3.516, 6.118, 17.892], [9.192, 3.746, 17.853]]}, "run_times": ["melt and quench of 2 cells with the learned potential PET-MAD, 64 runs (166 atoms): 2,570 to 5,156 s each on 4 vCPUs (AMD EPYC, Intel Xeon).", "r²SCAN relaxation, 128 runs (166 atoms): 388 to 4,850 s each on 16 vCPUs (AMD EPYC, Intel Xeon).", "HSE06 single point, 4 runs (166 atoms): 879 to 1,239 s each on 16 vCPUs (AMD EPYC, Intel Xeon)."]}